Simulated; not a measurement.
{"formula": "GeSi", "space_group": "F-43m", "property": "point defect", "of": {"defect": "Ni on Ge's site"}, "method": {"name": "r²SCAN supercell at one k-point, searched from several starting structures in PBEsol, corrected for its size, and set against HSE06's band edges, with the energies of the states that are stable or nearly so from a larger supercell of 128 atoms", "program": "VASP 6.6.1, with our DFT code for the band edges and the permittivity, and pydefect 0.10.1 for the correction", "known_error": "Twenty-nine levels of Ti to Cu, nearly all in tetrahedral semiconductors, were 0.2 eV from measured ones on average, but both in gaps of over 3.5 eV were 0.8 too high; formation energies were 0.5 eV off for Schottky and Frenkel pairs, nearly all in halides, and a like calculation of neutral oxygen vacancies was 0.8 eV off; those tests had no larger supercell. This method failed a later check on 3d metals on a host atom's site, though it would have passed without the cases in Ge. It missed 8 of 35 measured levels, and we allowed at most a fifth. With each missed one put at a band edge, it was off by 19% of the gap on average, and a guess of mid-gap by 23%. That leaves out 10 more, which it hadn't been run for. Of the 19 in hosts other than Ge it missed 1, and was off by 10%, against that guess's 24%."}, "caution": "Some of these results are doubtful; see the notes after them.", "values": {"host_band_gap_eV": 1.1, "stable_charges": [0, -1, -2], "further_charges_may_be_stable": true, "transition_levels": [{"charges": "0/-1", "above_valence_band_eV": 0.54, "below_conduction_band_eV": 0.56}, {"charges": "-1/-2", "above_valence_band_eV": 0.89, "below_conduction_band_eV": 0.21}], "formation_energy_with_fermi_level_at_valence_band_top_eV": {"0": 2.36, "-1": 2.9, "-2": 3.79, "-3": 5.17, "-4": 6.97}, "formation_energy_with_fermi_level_in_mid_gap_eV": 2.35, "growth_for_these_energies": {"favours_the_defect": "most", "chemical_potentials_from_elements_at_0_K_eV": {"Ni": -1.05, "Ge": 0.0}, "in_equilibrium_with": ["the phases into which the crystal would decompose, in its place", "elemental Ge", "elemental Si", "solid NiSi₂ from the Materials Project"]}, "unpaired_electrons": {"0": 0, "-1": 1, "-2": 0}, "capture_of_a_carrier": {"charge_before": 0, "captures": "electron", "zero_phonon_line_eV": 0.56, "relaxation_energy_eV": 0.16, "mean_phonon_energy_meV": 32, "huang_rhys_factor": 5.1, "classical_barrier_to_nonradiative_capture_eV": 0.24, "emission_peak_if_radiative_eV": 0.39, "emission_width_at_300_K_eV": 0.23}}, "structure": {"cell": {"a": 5.545}, "sites": [["Ge", "4a", 0, 0, 0], ["Si", "4c", 0.25, 0.25, 0.25]], "relaxed_in": "r²SCAN", "starting_structure": "a calculated one from the Materials Project"}, "ground_state": {"method": "r²SCAN", "program": "our DFT code", "energy_above_hull_meV_per_atom": 13, "magnetic_order": "none"}, "notes_on_the_results": {"notes": ["Charges from 0 to −4 were calculated, in a supercell of 54 atoms whose images lie 11.8 Å apart. There, at one mean-value k-point, away from Γ, VASP relaxed 25 defect structures with PBEsol, and then, with r²SCAN, the best at each charge that the defect held. A relaxation stops, often at its first step in the second functional, once it is predicted to gain under 4 meV more in the first or 8 meV in the second, and that gain is counted. One that runs out of steps may have up to 50 meV left. The size correction (after Kumagai and Oba) uses a static permittivity of 13.0.", "Aligned by the mean electrostatic potential, HSE06's valence-band top lies 0.20 eV below r²SCAN's, and its conduction-band bottom 0.13 eV above r²SCAN's, whose gap is 0.78 eV with the supercell's settings. Unless it is said below, a deep level stays put while those edges move, so its depth changes by that edge's shift.", "With r²SCAN, VASP also relaxed the states that are stable or nearly so in a larger supercell, of 128 atoms whose images lie 15.7 Å apart, and corrected them likewise. That changed their energies by +0.13 eV at 0, +0.19 eV at −1, +0.22 eV at −1 with the hole trapped, +0.23 eV at −2 and +0.11 eV at −3. The results include those changes, while the structures, the relaxation that follows a capture and any other state's energy are the first cell's. Counting from the valence-band top, the first cell alone gave (0/−1) at 0.48 eV; (−1/−2) at 0.85 eV. A still larger cell might move the formation energy by up to as much again, either way.", "At a charge of −2, it has 4 Si at 2.17 Å, where Ge had 4 Si at 2.40 Å. At a charge of −1, with one unpaired electron and 53% of the atoms' spin on one Ni, it has 4 Si at 2.19 to 2.22 Å, where Ge had 4 Si at 2.40 Å. At a charge of 0, it has 4 Si at 2.19 to 2.26 Å, where Ge had 4 Si at 2.40 Å.", "These energies put the crystal 13 meV per atom above its competing phases of other formulas, which is within the functional's error, so it is taken as level with them, which narrows the chemical potentials' range or fixes them.", "At a charge of 0 the defect can capture an electron from the conduction-band bottom, which frees 0.56 eV. The atoms then move, by 2.1 amu^½ Å in mass-weighted distance, and give 0.16 eV to phonons, so the emission peaks at 0.39 eV. By the forces that set off that motion, the phonons' mean energy is 32 meV, and so the Huang–Rhys factor is 5.1. That makes the band 0.17 eV wide at half its height in the cold, and 0.23 eV at 300 K. The two states' parabolas cross 0.24 eV up, which is the classical barrier to capture without light. Any error in HSE06's gap passes into these energies. Stiff modes rule the phonons' mean energy, so the Huang–Rhys factor is a lower bound. This isn't the light of a transition within Ni's own d or f shells, which wasn't calculated. In our tests in GaN, this method's emission peaks were 0.15 to 0.9 eV too low.", "Where Ni has a partly filled d or f shell, its levels are less sure, since r²SCAN misplaces such a shell. No run was made at a positive charge, since the search stops where PBEsol shows no level of the defect's own for more holes, so such a state isn't ruled out. That near the conduction-band bottom, and at so high a charge, (−1/−2) may not lie in the gap at all, given the error of the correction for the cell's size.", "The size correction reaches 2.2 eV in the first supercell, so the energy at a charge of −4 is less sure. Only the nearest neighbours are listed, so longer bonds may be left out.", "Another form of this crystal is 5 meV per atom lower, so this one may be unstable to a distortion that this supercell can't hold.", "The functionals r²SCAN, HSE06 and DD-RSH-CAM agree that this defect can turn negative (an acceptor level), but not on its charges: in r²SCAN and HSE06 it is stable at a charge of 0, −1 and −2; in DD-RSH-CAM at 0 and −1. A level counts here however deep it is, and needn't dope the crystal. Further charges may be stable in each. Of the levels that can be compared, (−1/−2) differs most: r²SCAN and HSE06 put it 81% and 87% of the way up their gaps, and differ by 6% of the gap. Levels that aren't settled in DD-RSH-CAM are left out of this comparison, and the functionals may differ more on those. These results aren't independent: each hybrid starts from r²SCAN's structures and spins and tries no other charge, and r²SCAN takes HSE06's band edges.", "Across a series of dopants on Ge's site in this crystal, r²SCAN, HSE06 and DD-RSH-CAM mostly agree on the trend of the levels that all three give as values. Among 18 dopants, 131 pairs of those levels have the same charges and lie at least 5% of the gap apart in some functional, and all three put 125 of these pairs in the same order. That leaves out any level that one of them doesn't settle, on which they may agree less. On whether a dopant can turn positive, negative, both or neither anywhere in the gap, they agree for 22 of the 24 whose stable charges all three give.", "The remaining notes are on the crystal's structure and ground state.", "At its size, the gap in r²SCAN is typically 20 to 40% too narrow, by our tests, and can be under half the real one."]}, "run_times": {"this_property": ["Our DFT code, r²SCAN single point (2 atoms, 6×6×6 k-mesh): 2 s on 4 vCPUs (AMD EPYC 9R05).", "Our DFT code, HSE06 single point with band energies (2 atoms, 7×7×7 k-mesh, bands at 3 k-points): 6 s on 16 vCPUs (AMD EPYC).", "Our DFT code, r²SCAN single point with band energies (2 atoms, 432 k-points, bands at 4 k-points): 3 s on 4 vCPUs (Intel Xeon 6975P-C).", "Our DFT code, r²SCAN DFPT Γ-point phonons, permittivity and Born charges with their ground state (2 atoms, 7×7×7 k-mesh, 10×10×10 k-mesh for the density and further k-points of its own for the field's response): 12 s on 4 vCPUs (Intel Xeon 6975P-C).", "pydefect, finite-size charge corrections, 35 runs: 1 to 4 s each on 4 vCPUs (AMD EPYC), summing to 65 s.", "Its runs, timed or not, include those on the perfect crystal, and any on an element, but not those behind its hull of competing phases."]}}